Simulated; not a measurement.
{"formula": "La4Ce3YN8", "space_group": "R-3m", "property": "relaxed structure and formation energy", "method": {"name": "r²SCAN", "program": "dft", "known_error": "On compounds other than oxides and halides in our tests, it missed measured formation enthalpies by 0.06 eV per atom and volumes by 1.6% on average. Its competing phases and elements may have used any of our builds. Put on one zero, their energies agreed within 0.13 meV per atom in nine of ten, but about one magnetic run in fifty ended in another state."}, "notes": ["A learned potential took the relaxation's first steps, and DFT finished it. No distortion of lower symmetry was looked for, except any that an order of spins or orbitals brings, so the crystal may be unstable against one.", "The hull is built from a list of measured and predicted phases of these elements, in the same method. Most of those were relaxed by a learned potential and then loosely by DFT, which in a few left the potential's cell as it was.", "In our tests the cohesive energies of 22 transition metals missed by 0.4 eV per atom on average, and a compound carries its elements' errors in proportion.", "The states at the Fermi level are averaged over about 0.1 eV.", "A label such as La1 counts that element's sites, in the structure's order.", "Our list of phases has no other structure of this formula, so none was compared.", "r²SCAN leaves the 4f electron of trivalent Ce at the Fermi level, which can make an insulator a metal. A partly filled 4f shell has several states in r²SCAN, and a calculation can end in one that is up to 0.1 eV per atom above the lowest.", "r²SCAN can give a metal moments that are too large, or that the real one lacks, and can choose the wrong order.", "The moment on Ce is the spin alone, without the orbital moment, which opposes the spin and is usually larger."], "caution": "Some of these results are doubtful; see the notes after them.", "structure": {"cell": {"a": 7.268, "c": 17.936}, "sites": [["La", "3a", 0, 0, 0], ["La", "9e", 0.5, 0, 0], ["Ce", "9d", 0.5, 0, 0.5], ["Y", "3b", 0, 0, 0.5], ["N", "6c", 0, 0, 0.2437], ["N", "18h", 0.1668, 0.8332, 0.0896]], "relaxed_in": "r²SCAN", "before_relaxation": {"source": "a calculated one from the Alexandria database", "space_group": "R-3m", "cell": {"a": 7.251, "c": 17.925}, "sites": [["La", "3a", 0, 0, 0], ["La", "9e", 0.5, 0, 0], ["Ce", "9d", 0.5, 0, 0.5], ["Y", "3b", 0, 0, 0.5], ["N", "6c", 0, 0, 0.2419], ["N", "18h", 0.1656, 0.8344, 0.0907]]}}, "values": {"formation_energy_eV_per_atom": -1.638, "energy_above_hull_meV_per_atom": 13, "cohesive_energy_eV_per_atom": 6.02, "band_gap_eV": 0.0, "states_at_fermi_level_per_eV_per_atom": 0.53, "unenhanced_sommerfeld_coefficient_mJ_per_K2_per_mol_of_atoms": 1.25, "density_g_per_cm3": 7.15, "volume_Å3_per_atom": 17.09, "magnetic_order": "ferromagnetic", "kind_of_order_is_decided_in_this_method": false, "net_moment_μB_per_formula_unit": 1.6, "dimensions_of_bonding": 3, "is_polar": false, "nearest_neighbours_Å": {"Ce–N": 2.51, "Y–N": 2.51, "La–N": 2.64}, "neighbours": {"La1": "6 N at 2.64 Å, 6 La at 3.63 Å and 6 Ce at 3.65 Å [LaN₆ octahedron, angles 87 to 93°]", "La2": "6 N at 2.64 Å, 6 La at 3.63 Å, 4 Ce at 3.65 Å and 2 Y at 3.65 Å [LaN₆ octahedron, angles 87 to 93°]", "Ce": "6 N at 2.51 Å, 4 Ce at 3.63 Å, 2 Y at 3.63 Å and 6 La at 3.65 Å [CeN₆ octahedron]", "Y": "6 N at 2.51 Å, 6 Ce at 3.63 Å and 6 La at 3.65 Å [YN₆ octahedron]", "N1": "3 Ce at 2.51 Å and 3 La at 2.64 Å", "N2": "1 Y at 2.51 Å, 2 Ce at 2.51 Å and 3 La at 2.64 Å"}, "lowest_mixture_of_other_formulas": [{"formula": "LaCeN2", "space_group": "R-3m", "share_of_atoms": 0.75, "formation_energy_eV_per_atom": -1.619, "structure_is_from": "the Materials Project"}, {"formula": "LaN", "space_group": "I4mm", "share_of_atoms": 0.125, "formation_energy_eV_per_atom": -1.531, "structure_is_from": "our own calculations"}, {"formula": "YN", "space_group": "Fm-3m", "share_of_atoms": 0.125, "formation_energy_eV_per_atom": -1.959, "structure_is_from": "the Materials Project"}], "energy_above_that_mixture_meV_per_atom": 13}, "notes_on_the_results": {"notes": ["Another state ties with parallel spins, which are shown by convention.", "Through its 6 N, La1 shares edges with 6 La and 6 Ce, and corners with 6 Y. Through its 6 N, La2 shares edges with 6 La, 4 Ce and 2 Y, and corners with 6 Ce. Through its 6 N, Ce shares edges with 6 La, 4 Ce and 2 Y, and corners with 6 La. Through its 6 N, Y shares edges with 6 La and 6 Ce, and corners with 6 La.", "The formation energy is relative to double hcp La, fcc Ce, hcp Y (ferromagnetic in r²SCAN, unlike the real metal; the moments lower that metal by about 40 meV per Y atom) and N₂ molecules.", "The LaN in the mixture lies 12 meV per atom below a measured form, which is in space group Fm-3m (COD 1537959).", "The magnetic order is undecided, since the lowest states are too close to rank with confidence."]}, "run_times": {"relaxation_and_ground_state": ["The learned potential PET-MAD, first guess at the structure, which DFT may not use (16 atoms): 10 s on 4 vCPUs (AMD EPYC).", "r²SCAN single point, 4 runs (16 atoms): from 21 s (5×5×5 k-mesh, light settings) to 38 s (128 k-points, spin-polarised, light settings) on 4 vCPUs (Intel Xeon), summing to 1.9 min.", "r²SCAN single point, 11 runs (spin-polarised): from 15 s (16 atoms, 256 k-points, light settings) to 2.4 min (64 atoms, 64 k-points, light settings) on 16 vCPUs, summing to 12 min.", "r²SCAN relaxation (16 atoms, 5×5×5 k-mesh, spin-polarised, 5 steps): 15 s on 16 vCPUs (AMD EPYC).", "r²SCAN single point with band energies (16 atoms, 1,024 k-points, bands at 101 k-points, spin-polarised): 34 s on 16 vCPUs (AMD EPYC).", "Together these used 3.4 vCPU-hours."]}}